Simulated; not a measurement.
{"formula": "NaLiTeF6", "space_group": "P4_2nm", "property": "spin–orbit splittings at the band edges", "method": {"name": "r²SCAN with spin–orbit coupling", "program": "dft", "known_error": "In our tests on 11 semiconductors with no atom heavier than tellurium, r²SCAN's split-off energies were typically 5% under the measured ones (in Carrier and Wei, arXiv:cond-mat/0403409), while its gaps are usually too narrow, and its spin splittings have had only one test against measurement (Sakano et al., arXiv:1205.3005)."}, "notes": ["The bands, and so the gap, were made self-consistent with spin–orbit coupling, with no atom moved.", "Coordinates of k are in the reciprocal axes of the conventional cell.", "The remaining notes are on the crystal's structure and ground state.", "The gap of a halide in r²SCAN is typically 25 to 35% too narrow, by our tests.", "With spin–orbit coupling a gap in r²SCAN is usually too narrow, so it needn't be nearer the real one than the gap without."], "values": {"r²SCAN_gap_without_the_coupling_eV": 4.48, "r²SCAN_gap_with_the_coupling_eV": 4.26, "valence_top_at": "near k = (0.29, 0.23, 0)", "conduction_bottom_at": "near k = (0.5, 0, 0.33)", "valence_spin_splitting_meV": 1, "conduction_spin_splitting_meV": 12, "conduction_spin_splitting_coefficient_α_eV_Å": 0.06}, "structure": {"cell": {"a": 4.959, "c": 9.853}, "sites": [["Na", "2a", 0, 0, 0], ["Li", "2a", 0, 0, 0.3278], ["Te", "2a", 0, 0, 0.6639], ["F", "4c", 0.1845, 0.1845, 0.4966], ["F", "4c", 0.2039, 0.2039, 0.8167], ["F", "4c", 0.2031, 0.2031, 0.1767]], "relaxed_in": "r²SCAN", "starting_structure": "a calculated one from the Alexandria database"}, "ground_state": {"method": "r²SCAN", "program": "dft", "energy_above_hull_meV_per_atom": 104, "magnetic_order": "none"}, "notes_on_the_results": {"notes": ["Without the coupling, neither edge is a threefold level that lies clear of the other bands, so no split-off energy is given.", "Spins at the valence edge: the band's two branches lie within 1 meV of each other. The edge is a valley away from the k-points at which time reversal makes them meet, so it has no linear coefficient.", "Spins at the conduction edge: the band's two branches lie 12 meV apart. The edge lies 0.106 Å⁻¹ from R, where time reversal makes them meet, and 2.2 meV lower than the band there. Near R they part by 2αk, with a linear coefficient α of 0.06 eV Å across [1 0 0] and next to nothing along it. The spins keep mostly to one axis, along [1 0 0]. Their component along it makes up 100% of their squared length, with each direction of k weighted by its splitting squared. The points that are equivalent to it, or nearly, have other axes, and over them all the share is 50%. Rashba's pattern makes up 50% of the spins' squared length, with the same weights."]}, "run_times": {"this_property": ["r²SCAN+SOC single point with band energies (18 atoms, 75 k-points, with a search for the band edges over many further k-points): 1.8 min on 16 vCPUs (Intel Xeon)."]}}